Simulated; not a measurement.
{"formula": "NiTa4S8", "space_group": "P-3m1", "property": "relaxed structure and formation energy", "method": {"name": "r²SCAN+rVV10", "program": "dft", "known_error": "On layered crystals in our tests, it missed measured formation enthalpies by 0.08 eV per atom and volumes by 1.9% on average. Its competing phases and elements may have used any of our builds. Put on one zero, their energies agreed within 0.13 meV per atom in nine of ten, but about one magnetic run in fifty ended in another state."}, "notes": ["The values with spin–orbit coupling rest on a further run, with no atom moved and the spins started along c. All the others leave it out.", "The hull is built from a list of measured and predicted phases of these elements, in the same method. Most of those were relaxed by a learned potential and then loosely by DFT, which in a few left the potential's cell as it was.", "In our tests the cohesive energies of 22 transition metals missed by 0.4 eV per atom on average, and a compound carries its elements' errors in proportion.", "The states at the Fermi level are averaged over about 0.1 eV.", "A label such as Ta1 counts that element's sites, in the structure's order.", "The formation energy is relative to ferromagnetic fcc Ni, bcc Ta and orthorhombic S₈.", "The relaxed crystal is itself among the listed phases, one from the Materials Project.", "Without a U, r²SCAN+rVV10 can turn an insulating sulfide or selenide with moments into a metal, as r²SCAN did GaV₄S₈ in our tests, though most such metals had no gap in HSE06 either.", "r²SCAN+rVV10 can give a metal moments that are too large, or that the real one lacks, and can choose the wrong order."], "structure": {"cell": {"a": 3.33, "c": 24.21}, "sites": [["Ni", "1a", 0, 0, 0], ["Ta", "2c", 0, 0, 0.123], ["Ta", "2c", 0, 0, 0.374], ["S", "2d", "1/3", "2/3", 0.0576], ["S", "2d", "1/3", "2/3", 0.1865], ["S", "2d", "1/3", "2/3", 0.5618], ["S", "2d", "1/3", "2/3", 0.6903]], "relaxed_in": "r²SCAN+rVV10", "before_relaxation": {"source": "a calculated one from the Materials Project", "space_group": "P-3m1", "cell": {"a": 3.369, "c": 24.426}, "sites": [["Ni", "1a", 0, 0, 0], ["Ta", "2c", 0, 0, 0.124], ["Ta", "2c", 0, 0, 0.3751], ["S", "2d", "1/3", "2/3", 0.0591], ["S", "2d", "1/3", "2/3", 0.1875], ["S", "2d", "1/3", "2/3", 0.5615], ["S", "2d", "1/3", "2/3", 0.6885]]}}, "values": {"formation_energy_eV_per_atom": -1.127, "energy_above_hull_meV_per_atom": 65, "cohesive_energy_eV_per_atom": 5.96, "band_gap_eV": 0.0, "states_at_fermi_level_per_eV_per_atom": 0.17, "unenhanced_sommerfeld_coefficient_mJ_per_K2_per_mol_of_atoms": 0.4, "density_g_per_cm3": 7.42, "volume_Å3_per_atom": 17.89, "magnetic_order": "antiferromagnetic", "kind_of_order_is_decided_in_this_method": true, "net_moment_μB_per_formula_unit": 0.0, "formation_energy_with_spin_orbit_eV_per_atom": -1.122, "band_gap_with_spin_orbit_eV": 0.0, "states_at_fermi_level_with_spin_orbit_per_eV_per_atom": 0.19, "dimensions_of_bonding": 2, "is_polar": false, "nearest_neighbours_Å": {"Ni–S": 2.37, "Ta–S": 2.46}, "neighbours": {"Ni": "6 S at 2.37 Å and 2 Ta at 2.98 Å [NiS₆ octahedron]", "Ta1": "6 S (3 at 2.46 and 3 at 2.49 Å), 1 Ni at 2.98 Å and 6 Ta at 3.33 Å [TaS₆ trigonal prism]", "Ta2": "6 S at 2.47 Å and 6 Ta at 3.33 Å [TaS₆ trigonal prism]", "S1": "3 Ni at 2.37 Å and 3 Ta at 2.49 Å", "S2, S3 and S4": "3 Ta at 2.46 to 2.47 Å"}, "shortest_distances_of_other_pairs_Å": {"Ni–Ni": 3.33}, "lowest_mixture_of_other_formulas": [{"formula": "NiTa3S6", "space_group": "P6_322", "share_of_atoms": 0.769, "formation_energy_eV_per_atom": -1.174, "structure_is_by_analogy": true}, {"formula": "TaS2", "space_group": "P6_3/mmc", "share_of_atoms": 0.231, "formation_energy_eV_per_atom": -1.209, "structure_is_from": "the Materials Project"}], "energy_above_that_mixture_meV_per_atom": 55}, "notes_on_the_results": {"notes": ["DFT reaches this structure both by itself and after a learned potential has taken the relaxation's first steps. No distortion of lower symmetry was looked for, except any that an order of spins or orbitals brings, so the crystal may be unstable against one.", "Through its 6 S, Ni shares faces with 2 Ta, edges with 6 Ni, and corners with 12 Ta. Through its 6 S, Ta1 shares a face with 1 Ni, edges with 6 Ta, and corners with 6 Ni. Through its 6 S, Ta2 shares edges with 6 Ta.", "The strongest bonds, judged by their lengths, form layers, and the shortest contact between those is S–S at 3.55 Å.", "The crystal lies 65 meV per atom above another structure of this formula, one built by analogy with a form of NiNb₄S₈, in space group P6_3/mmc. That structure has a formation energy of −1.192 eV per atom and 17.4 Å³ per atom, and is listed with 26 atoms in its primitive cell. On its own mesh of k-points, that structure's gap is zero in r²SCAN+rVV10 (a full calculation may find another magnetic order, and a gap that differs by about 1 eV).", "In its magnetic order, a distortion shifts atoms by up to 0.06 Å, which is averaged out in the structure that is given. Before that averaging, Ni has 6 S at 2.33 to 2.41 Å.", "It has no gap, as the valence and conduction bands overlap, by at least 0.34 eV.", "With spin–orbit coupling it has no gap, as the valence and conduction bands overlap by at least 0.33 eV. Without it there is none, as they overlap by at least 0.34 eV. The two overlaps come from different k-points, so a change in them needn't all be the coupling's."]}, "run_times": {"relaxation_and_ground_state": ["The learned potential PET-OMat, first guess at the structure, which DFT may not use (13 atoms): 10 s on 4 vCPUs (AMD EPYC).", "r²SCAN+rVV10 single point, 3 runs (13 atoms): from 14 s (49 k-points, spin-polarised) to 15 s (288 k-points, light settings) on 4 vCPUs (Intel Xeon), summing to 44 s.", "r²SCAN+rVV10 single point, 13 runs (spin-polarised, light settings): from 11 s (13 atoms, 144 k-points) to 1.9 min (52 atoms, 72 k-points) on 16 vCPUs, summing to 12 min.", "r²SCAN+rVV10 relaxation, 9 runs (spin-polarised): from 14 s (13 atoms, 144 k-points, 5 steps) to 3.3 min (52 atoms, 54 k-points, 7 steps) on 16 vCPUs (Intel Xeon), summing to 10 min.", "r²SCAN+rVV10 single point with band energies, 3 runs (52 atoms, 104 k-points, spin-polarised): from 3.3 min (bands at 24 k-points) to 5.1 min (bands at 29 k-points) on 16 vCPUs (Intel Xeon), summing to 13 min.", "r²SCAN+rVV10 single point with density of states (52 atoms, 24 k-points, 192-point k-mesh for the density of states, spin-polarised): 2.5 min on 16 vCPUs (Intel Xeon).", "r²SCAN+rVV10+SOC single point with density of states (52 atoms, 24 k-points, 192-point k-mesh for the density of states): 8.6 min on 16 vCPUs (Intel Xeon).", "r²SCAN+rVV10+SOC single point with band energies (52 atoms, 24 k-points, bands at 14 k-points): 5.5 min on 16 vCPUs (Intel Xeon).", "Together these used 14 vCPU-hours."]}}